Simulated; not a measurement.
{"formula": "InGeS3", "space_group": "P-31m", "property": "Raman spectrum", "method": {"name": "harmonic modes at Γ, from force constants by displacements in r²SCAN+rVV10, and Born charges and Raman tensors by perturbation theory in r²SCAN, with Placzek's formula for a powder's areas at 532 nm and 300 K, off resonance", "program": "The DFT code, with our own scripts for the modes, their symmetries and their areas", "known_error": "In our tests on 40 insulators, half of 110 measured Raman lines were met within 1.4%, and nine in ten within 7%; the line of largest area was the one that is measured strongest in 8 of 10 crystals (whose spectra we took from memory), and no efficiency was set against a measured one."}, "notes": ["Strongest means of largest area. Widths aren't calculated, and a narrow line may stand taller.", "Only a few kinds of bond are examined in naming a mode's motion, so it may also stretch others.", "The remaining notes are on the crystal's structure and ground state.", "The gap in r²SCAN+rVV10 is typically 20 to 30% too narrow, by our tests."], "caution": "Some of these results are doubtful; see the notes after them.", "values": {"lines_allowed_by_symmetry": 8, "strongest_line_cm-1": 250, "strongest_line_percent_of_area": 62, "strongest_line_efficiency_1e-9_per_cm_per_sr": 3200, "total_efficiency_1e-9_per_cm_per_sr": 5200, "lines": [{"frequency_cm-1": 105, "symmetry": "Eg", "area_percent_of_strongest": 2, "kinetic_energy_and_motion": "In 52%, S 29%, Ge 18%"}, {"frequency_cm-1": 138, "symmetry": "Eg", "area_percent_of_strongest": 6, "kinetic_energy_and_motion": "In 36%, S 32%, Ge 32%"}, {"frequency_cm-1": 193, "symmetry": "Eg", "area_percent_of_strongest": 9, "kinetic_energy_and_motion": "S 76%, Ge 18%; bends Ge₂S₆ groups"}, {"frequency_cm-1": 248, "symmetry": "Eg", "area_percent_of_strongest": 15, "kinetic_energy_and_motion": "S 90%; bends Ge₂S₆ groups"}, {"frequency_cm-1": 250, "symmetry": "A1g", "area_percent_of_strongest": 100, "kinetic_energy_and_motion": "S 88%; bends Ge₂S₆ groups"}, {"frequency_cm-1": 301, "symmetry": "A1g", "area_percent_of_strongest": 23, "kinetic_energy_and_motion": "S 53%, Ge 47%; stretches Ge–Ge"}, {"frequency_cm-1": 388, "symmetry": "Eg", "area_percent_of_strongest": 3, "kinetic_energy_and_motion": "S 73%, Ge 27%; stretches Ge–S antisymmetrically"}, {"frequency_cm-1": 391, "symmetry": "A1g", "area_percent_of_strongest": 5, "kinetic_energy_and_motion": "S 58%, Ge 42%; stretches Ge–S symmetrically"}], "optical_modes_by_where_symmetry_allows_them": {"Raman": "3A1g + 5Eg", "infrared": "3A2u + 4Eu", "neither Raman nor infrared": "A1u + 2A2g"}, "mean_electronic_permittivity": 6.58}, "structure": {"cell": {"a": 6.298, "c": 6.549}, "sites": [["In", "2c", "1/3", "2/3", 0], ["Ge", "2e", 0, 0, 0.1782], ["S", "6k", 0.3433, 0, 0.2581]], "relaxed_in": "r²SCAN+rVV10", "starting_structure": "a calculated one from the Alexandria database"}, "ground_state": {"method": "r²SCAN+rVV10", "program": "dft", "energy_above_hull_meV_per_atom": 6, "magnetic_order": "none"}, "notes_on_the_results": {"notes": ["In the vibration at 250 cm⁻¹, with the largest move of an atom taken as 0.1 Å, the first-order changes of length include +0.08 Å for Ge–Ge (2.33 Å long) and +0.07 Å for In–S (2.67 Å long).", "With a least direct gap of only 2.13 eV in r²SCAN+rVV10, the Raman strengths are rough, and in our test a gap of 1.2 eV gave ZnO the wrong strongest line. They grow fast as a gap narrows, so any error in the gap shows in them, and a laser of 2.33 eV that is near the real gap, or above it, gives other strengths, by resonance.", "A separate calculation of its harmonic spectrum, by frozen waves, found no imaginary mode at its own wavevectors.", "The remaining notes are on the crystal's structure and ground state.", "The crystal lies 6 meV per atom above another structure of this formula, one from our own calculations in space group R-3."]}, "run_times": {"this_property": ["r²SCAN+rVV10 finite-difference Γ-point phonons with their ground state (10 atoms, 81 k-points): 28 s on 16 vCPUs (AMD EPYC).", "r²SCAN DFPT permittivity and Born charges with their ground state (10 atoms, 81 k-points, further k-points of its own for the field's response): 16 s on 16 vCPUs (AMD EPYC).", "r²SCAN DFPT Raman tensors and χ⁽²⁾ with their ground state (10 atoms, 4×4×4 k-mesh, 6×6×6 k-mesh for the density and further k-points of its own for the field's response): 99 s on 16 vCPUs (AMD EPYC).", "Together these used 38 vCPU-minutes."]}}